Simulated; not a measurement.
{"formula": "RhPdZnSn", "space_group": "I-4m2", "property": "orbital make-up of the electronic states", "method": {"name": "r²SCAN, with Löwdin's projections of the states", "program": "our DFT code", "known_error": "In our tests on 61 crystals, our DFT code and VASP agreed within 0.05 eV on a centre and 1 point on a share nine times in ten, but another choice of orbitals often changes a share by 10 to 60% of itself, and typically moves a centre by 0.1 eV, or by 0.3 for an early metal's d and 0.7 for a metal's p."}, "notes": ["Our DFT code projects the states on free atoms' orbitals, made orthogonal by Löwdin's method, and our own script averages over energy, so counts and shares are approximate.", "A shell's centre is the mean energy of the middle 80% of its filled states, over all its element's atoms, and its marks are the means around their 10% and 90% points. Its count includes its share of the bonds, so a formally empty shell has one too.", "In our tests against measurement (in arXiv:1505.05245 and arXiv:2007.11150), r²SCAN put the d states of Zn and Cd 1.6 to 3.2 eV too high.", "Energies are from the Fermi level, and states are counted down to −12 eV, or −17 for Zn 3d, Sn 5s and Sn 5p. A shell may have gaps between its marks, so its centre is a mean and needn't be a level. Weight in a distant band can pull a mark far out, and the centre too.", "Densities of states are of both spins, and are converged to about 5%, except beside narrow peaks and in dips. Those at the Fermi level are averaged over about 0.1 eV, so beside a steep edge they take in its tail.", "The rest of the states lies in shells that aren't named, such as most elements' outer s, or in no orbital, as between the atoms. Most metals' empty p shells aren't projected on, so their neighbours' counts and shares take in part of that weight.", "These states are calculated without spin–orbit coupling, which would split Sn 5p."], "structure": {"cell": {"a": 4.184, "c": 7.045}, "sites": [["Rh", "2a", 0, 0, 0], ["Pd", "2b", 0, 0, 0.5], ["Zn", "2c", 0, 0.5, 0.25], ["Sn", "2d", 0, 0.5, 0.75]], "relaxed_in": "r²SCAN", "starting_structure": "a calculated one from the Alexandria database"}, "values": {"filled_shells": {"Rh 4d": {"electrons_per_atom": 8.6, "centre_eV": -2.69, "lower_mark_eV": -5.1, "upper_mark_eV": -1.3}, "Pd 4d": {"electrons_per_atom": 9.4, "centre_eV": -3.87, "lower_mark_eV": -5.8, "upper_mark_eV": -2.1}, "Zn 3d": {"electrons_per_atom": 10.0, "centre_eV": -7.88, "lower_mark_eV": -8.0, "upper_mark_eV": -7.3}, "Sn 5s": {"electrons_per_atom": 1.4, "centre_eV": -8.85, "lower_mark_eV": -10.5, "upper_mark_eV": -3.5}, "Sn 5p": {"electrons_per_atom": 2.9, "centre_eV": -4.49, "lower_mark_eV": -7.4, "upper_mark_eV": -1.1}}, "states_at_the_fermi_level_per_eV_per_atom": 0.38, "mean_states_per_eV_per_atom_in_ranges_from_the_fermi_level": {"−1.5 to 0 eV": 0.34, "−0.3 to 0 eV": 0.31, "0 to 0.3 eV": 0.56, "0 to 1.5 eV": 0.38}, "shares_at_the_fermi_level_percent": {"Rh 4d": 36, "Sn 5p": 28, "Pd 4d": 17, "Sn 5s": 3, "the rest": 16}, "states_at_the_fermi_level_per_eV_per_atom_of_its_element": {"Rh 4d": 0.55, "Pd 4d": 0.25, "Zn 3d": 0.007, "Sn 5s": 0.049, "Sn 5p": 0.42}}, "ground_state": {"method": "r²SCAN", "program": "our DFT code", "energy_above_hull_meV_per_atom": 80, "magnetic_order": "none"}, "notes_on_the_results": {"notes": ["Within 1.5 eV of the Fermi level the density of states, per eV and atom and averaged over about 0.1 eV, is highest (0.64) at +0.20 eV. It stays above half of that from −0.13 to +0.83 eV. Within 1.5 eV of the Fermi level it is lowest (0.26) at +1.30 eV."]}, "run_times": {"this_property": ["Our DFT code, r²SCAN single point with density of states (4 atoms, 10×10×10 k-mesh, 19×19×19 k-mesh for the density of states): 41 s on 4 vCPUs (AMD EPYC)."]}}